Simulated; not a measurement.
{"material": "amorphous SiO₂/largely crystalline HfO₂ with an oxide layer of 75% Ta and 25% Pr", "family": "dipole layers between amorphous silica and largely crystalline hafnia", "design": {"dopant": "Pr", "codopant": "Ta", "share": 75}, "added_cations_1e14_per_cm2": {"Pr": 1.81, "Ta": 5.44}, "method": "Learned potentials made this structure. NEP89 quenched the two films, and PET-MAD relaxed them, and then, with every mass set to 25 u, melted the middle of the stack at 5000 K, held it at 3200 K for 4.5 ps, cooled it to 1400 K in 9 ps and then to 100 K, and relaxed it. r²SCAN in our DFT code at 500 eV (PAW, Γ point, dipole correction) then relaxed it for up to 12 steps, towards 0.12 eV/Å. Atoms tagged 0 stayed where the potentials put them, and those tagged 2 moved as one body. The undoped stacks' and crystalline oxides' values were calculated beforehand in our DFT code, with the same PAW files. A threshold shift is the vacuum step of a blank, which is the same stack with a layer of HfO₂, less this stack's. The learned potential is poor for open 4f shells, so it melted La in place of Pr, and only the DFT relaxation tells the two apart. There Pr is trivalent, with its 4f electrons held in the core, so their levels are left out of the gap.", "check_against_measurements": "This method missed its check: for six elements, differences between mean shifts were 0.32 V off, where 0.25 was allowed and predicting no change gives 0.44. That supports a large change's direction, and not its size. The other quantities are unchecked. No measured shift was compared for Pr.", "limits": "There is no silicon channel, gate metal or fixed charge, and the layer was put at the interface by hand. The potentials have no explicit long-range electrostatics. PET-MAD's energies favour large dipoles more than r²SCAN's do, so it probably exaggerates differences between layers. The slab's free faces can set its gap. The melt's height is fixed by an assumed volume for each oxide, which the added thickness mostly repeats.", "note": "This is one small glass. Its step scatters from glass to glass by 0.6 to 1.2 V, depending on the layer, so only the mean of many is a prediction. A state's shares are as our DFT code divides it among the atoms, and another division would give other shares.", "caution": "Some of these results are doubtful; see the notes after them.", "zero_of_the_shifts": "The blank only adds HfO₂ to HfO₂, which should shift nothing, yet its vacuum step lies 0.26 ± 0.05 V from that of the stack with no layer, for an unknown cause. So the zero of these shifts is unsure by about that much, and those from the blank were mostly more negative than the measured ones. This layer's mean shift is negative from the blank and positive from the stack with no layer, so the calculation doesn't show which way it moves a threshold.", "threshold_shift_of_all_cells_V": {"mean": -0.26, "standard_error": 0.074, "cells": 127, "mean_from_the_stack_with_no_layer": 0.009}, "r2SCAN": {"vacuum_step_hafnia_less_silica_eV": -0.846, "slab_gap_eV": 3.816, "highest_filled_state_shares": {"O": 0.95, "Si": 0.0, "Hf": 0.04, "Ta": 0.01, "Pr": 0.0}, "lowest_empty_state_shares": {"O": 0.36, "Si": 0.01, "Hf": 0.04, "Ta": 0.59, "Pr": 0.01}, "threshold_shift_V": -0.814, "largest_force_left_eV_per_angstrom": 0.262, "dopants": {"Pr": {"effective_coordination_number": 6.0, "oxygen_bond_angstrom": 2.467, "share_of_its_oxygens_on_Si": 0.0, "share_of_its_oxygens_on_Hf": 0.83}, "Ta": {"effective_coordination_number": 4.55, "oxygen_bond_angstrom": 1.903, "share_of_its_oxygens_on_Si": 0.14, "share_of_its_oxygens_on_Hf": 0.55}}, "Si_O_Si_bridges": 46, "oxygens_on_one_Si": 4, "O_O_bonds": 0}, "structure_from_the_learned_potentials": {"cell_angstrom": [10.5, 10.5, 30.0], "elements": "O O O O O O Si O O O O Si O Si O O O O O O Si Si O O O Si O O Si Si O O Si O O O Si Si O O O Si O Si O Si O O O O O Si Si Si O O Si Si O Si O Si O Si O O O Si O O O Si O Hf Hf O O Hf O Hf Hf O O Hf O O Hf O O O O O Hf Hf Hf O O O O O O Hf O Hf O O O Hf O Hf O Hf Hf Hf O O Hf O O O O O O Hf O O O O O O O O Hf O O O Hf Hf O O Hf Hf O O O O Ta O Ta O O O O O O O O O Pr O Ta Ta O Ta Ta O O O Pr O", "tags": "01110010100100101010101110010100001011001011010001100111001001001101110112221122112222222111111122212222122211122111112121111222112112212122211111111111111111111111111111", "positions_angstrom": [[5.513, 0.102, 5.679], [9.539, 0.663, 9.876], [9.726, 5.969, 15.012], [6.604, 6.755, 10.055], [1.048, 9.253, 6.443], [4.401, 6.578, 8.567], [4.329, 3.617, 9.779], [0.268, 1.223, 5.638], [6.094, 1.276, 12.648], [9.171, 1.807, 7.624], [7.974, 6.078, 5.51], [4.796, 2.214, 12.375], [6.774, 4.021, 6.488], [9.333, 6.546, 8.252], [8.402, 0.076, 12.032], [2.059, 8.61, 8.756], [0.168, 9.106, 10.836], [5.366, 3.629, 8.57], [9.287, 6.473, 9.856], [2.837, 3.448, 9.13], [5.311, 7.556, 9.476], [8.251, 4.642, 6.288], [4.462, 4.916, 10.76], [8.148, 6.636, 12.194], [4.819, 3.72, 13.032], [6.03, 10.327, 8.693], [4.247, 4.987, 6.525], [6.363, 0.195, 10.246], [10.263, 1.562, 8.777], [1.715, 8.854, 10.363], [8.074, 7.434, 7.697], [4.642, 2.486, 6.271], [9.298, 1.867, 6.004], [9.106, 3.44, 5.566], [0.851, 0.78, 12.86], [2.879, 0.58, 6.178], [6.761, 0.012, 11.829], [1.599, 6.048, 11.776], [4.71, 0.629, 8.152], [7.489, 8.835, 5.583], [3.5, 1.279, 12.919], [4.408, 0.924, 6.562], [2.042, 7.476, 11.154], [2.172, 0.994, 11.936], [7.22, 0.104, 7.64], [4.355, 5.181, 12.37], [5.75, 8.758, 8.456], [9.016, 5.047, 7.678], [2.831, 7.26, 6.622], [1.848, 2.447, 11.294], [2.426, 10.243, 10.929], [1.318, 0.357, 6.558], [1.547, 7.996, 7.349], [1.534, 3.491, 10.084], [2.793, 5.45, 12.719], [1.334, 4.994, 10.575], [7.268, 7.373, 6.263], [4.265, 6.544, 6.945], [8.216, 8.737, 10.366], [5.257, 3.793, 6.957], [1.049, 0.831, 8.095], [4.878, 8.175, 12.384], [5.643, 7.14, 6.303], [7.098, 10.354, 6.028], [4.612, 2.359, 10.778], [4.534, 8.163, 10.77], [0.276, 7.023, 7.631], [9.266, 9.889, 10.799], [5.117, 6.571, 12.78], [0.198, 2.986, 9.376], [8.124, 0.929, 5.366], [8.044, 7.147, 10.663], [7.803, 2.329, 19.989], [0.435, 1.865, 24.203], [0.436, 7.12, 24.202], [5.688, 3.018, 24.625], [4.817, 6.469, 18.966], [5.336, 10.126, 17.597], [9.19, 8.27, 24.626], [9.187, 9.705, 23.098], [0.539, 0.512, 20.527], [7.744, 4.691, 18.552], [2.181, 8.268, 24.628], [7.435, 7.121, 24.207], [7.435, 0.616, 22.617], [3.935, 0.616, 22.615], [2.186, 4.454, 23.105], [5.686, 8.269, 24.634], [9.186, 5.827, 24.575], [7.784, 7.462, 19.804], [3.851, 9.412, 18.867], [4.208, 8.775, 16.203], [4.473, 6.754, 17.068], [1.984, 8.356, 19.019], [3.603, 10.141, 14.997], [0.123, 7.574, 19.4], [7.439, 3.342, 22.81], [3.936, 5.867, 22.62], [0.439, 5.859, 22.622], [8.693, 6.839, 17.12], [0.437, 3.333, 22.812], [3.935, 7.118, 24.206], [5.683, 0.578, 24.572], [2.185, 9.703, 23.096], [0.781, 3.056, 14.7], [0.436, 8.583, 22.803], [2.189, 5.826, 24.576], [5.687, 4.458, 23.1], [6.162, 5.39, 16.595], [3.818, 0.461, 20.315], [9.91, 1.45, 17.201], [5.685, 9.706, 23.102], [9.19, 4.456, 23.104], [7.31, 0.529, 20.434], [0.057, 2.187, 19.523], [9.247, 4.928, 20.938], [1.95, 3.15, 19.428], [5.61, 10.092, 21.034], [2.184, 3.015, 24.633], [7.33, 10.156, 18.573], [3.936, 3.341, 22.816], [0.689, 4.758, 18.834], [2.102, 4.547, 21.006], [3.921, 5.526, 20.427], [1.7, 2.923, 17.242], [9.185, 0.575, 24.57], [3.937, 8.589, 22.817], [0.435, 0.609, 22.618], [2.238, 1.785, 20.923], [9.168, 10.225, 20.889], [7.435, 5.868, 22.622], [5.269, 1.189, 19.001], [7.47, 5.577, 20.324], [9.186, 3.017, 24.63], [5.684, 5.827, 24.574], [0.832, 10.106, 18.598], [7.436, 1.872, 24.199], [0.531, 5.961, 20.438], [7.435, 8.59, 22.815], [2.184, 0.573, 24.568], [3.935, 1.868, 24.201], [8.91, 2.977, 18.456], [2.132, 9.715, 20.886], [4.41, 0.984, 16.24], [7.614, 4.847, 14.414], [5.743, 4.789, 20.999], [8.011, 8.29, 18.103], [2.423, 6.96, 20.409], [8.227, 0.583, 16.335], [9.441, 3.597, 12.71], [7.443, 2.131, 17.201], [3.6, 5.054, 16.417], [3.79, 3.934, 19.146], [0.284, 6.111, 12.659], [6.245, 9.097, 12.44], [8.923, 1.251, 14.665], [9.05, 9.449, 16.881], [1.802, 0.114, 15.745], [4.952, 3.219, 17.291], [6.29, 8.124, 17.45], [1.273, 1.038, 17.3], [10.216, 2.143, 13.653], [6.627, 10.33, 15.879], [8.049, 5.285, 16.285], [9.096, 5.424, 13.345], [2.436, 7.179, 17.479], [2.705, 1.288, 18.611], [3.83, 8.926, 13.345], [1.232, 5.12, 16.482], [9.362, 4.023, 16.694]]}, "structure_after_r2SCAN": {"cell_angstrom": [10.5, 10.5, 30.0], "elements": "O O O O O O Si O O O O Si O Si O O O O O O Si Si O O O Si O O Si Si O O Si O O O Si Si O O O Si O Si O Si O O O O O Si Si Si O O Si Si O Si O Si O Si O O O Si O O O Si O Hf Hf O O Hf O Hf Hf O O Hf O O Hf O O O O O Hf Hf Hf O O O O O O Hf O Hf O O O Hf O Hf O Hf Hf Hf O O Hf O O O O O O Hf O O O O O O O O Hf O O O Hf Hf O O Hf Hf O O O O Ta O Ta O O O O O O O O O Pr O Ta Ta O Ta Ta O O O Pr O", "tags": "01110010100100101010101110010100001011001011010001100111001001001101110112221122112222222111111122212222122211122111112121111222112112212122211111111111111111111111111111", "positions_angstrom": [[5.513, 0.102, 5.679], [9.534, 0.62, 9.838], [10.035, 5.479, 14.955], [6.636, 6.717, 10.03], [1.048, 9.253, 6.443], [4.401, 6.578, 8.567], [4.326, 3.603, 9.776], [0.268, 1.223, 5.638], [6.102, 1.274, 12.625], [9.171, 1.807, 7.624], [7.974, 6.078, 5.51], [4.776, 2.179, 12.349], [6.774, 4.021, 6.488], [9.333, 6.546, 8.252], [8.417, 0.092, 12.004], [2.059, 8.61, 8.756], [0.173, 9.077, 10.809], [5.366, 3.629, 8.57], [9.304, 6.462, 9.847], [2.837, 3.448, 9.13], [5.35, 7.534, 9.467], [8.251, 4.642, 6.288], [4.451, 4.906, 10.744], [8.158, 6.512, 12.205], [4.801, 3.687, 13.006], [6.03, 10.327, 8.693], [4.247, 4.987, 6.525], [6.378, 0.178, 10.24], [10.263, 1.562, 8.777], [1.724, 8.842, 10.359], [8.074, 7.434, 7.697], [4.642, 2.486, 6.271], [9.298, 1.867, 6.004], [9.106, 3.44, 5.566], [0.811, 0.661, 12.777], [2.879, 0.58, 6.178], [6.765, -0.0, 11.825], [1.598, 6.049, 11.747], [4.71, 0.629, 8.152], [7.489, 8.835, 5.583], [3.485, 1.261, 12.86], [4.408, 0.924, 6.562], [2.073, 7.472, 11.143], [2.16, 0.969, 11.912], [7.22, 0.104, 7.64], [4.348, 5.15, 12.353], [5.75, 8.758, 8.456], [9.016, 5.047, 7.678], [2.831, 7.26, 6.622], [1.826, 2.42, 11.277], [2.442, 10.229, 10.894], [1.318, 0.357, 6.558], [1.547, 7.996, 7.349], [1.534, 3.478, 10.082], [2.786, 5.442, 12.7], [1.353, 4.987, 10.549], [7.268, 7.373, 6.263], [4.265, 6.544, 6.945], [8.212, 8.685, 10.435], [5.257, 3.793, 6.957], [1.049, 0.831, 8.095], [4.925, 8.116, 12.361], [5.643, 7.14, 6.303], [7.098, 10.354, 6.028], [4.627, 2.34, 10.748], [4.577, 8.139, 10.758], [0.276, 7.023, 7.631], [9.27, 9.854, 10.784], [5.145, 6.52, 12.758], [0.188, 2.984, 9.375], [8.124, 0.929, 5.366], [8.066, 7.077, 10.714], [7.632, 1.75, 19.938], [0.169, 1.283, 24.213], [0.17, 6.538, 24.212], [5.422, 2.436, 24.635], [4.597, 5.873, 18.997], [5.18, 9.499, 17.664], [8.923, 7.688, 24.636], [8.92, 9.123, 23.108], [0.272, -0.09, 20.544], [7.569, 4.152, 18.576], [1.914, 7.686, 24.638], [7.169, 6.54, 24.217], [7.169, 0.034, 22.627], [3.669, 0.034, 22.625], [1.92, 3.872, 23.115], [5.42, 7.687, 24.644], [8.92, 5.246, 24.585], [7.582, 6.839, 19.806], [3.638, 8.818, 18.872], [4.018, 8.19, 16.217], [4.237, 6.154, 17.105], [1.75, 7.77, 19.038], [3.452, 9.629, 15.102], [-0.126, 6.992, 19.371], [7.173, 2.76, 22.82], [3.67, 5.285, 22.63], [0.173, 5.277, 22.632], [8.524, 6.33, 17.029], [0.171, 2.751, 22.823], [3.669, 6.536, 24.216], [5.417, -0.004, 24.582], [1.918, 9.121, 23.106], [0.639, 2.582, 14.816], [0.17, 8.001, 22.813], [1.922, 5.244, 24.586], [5.421, 3.876, 23.111], [5.912, 4.676, 16.628], [3.569, -0.143, 20.334], [9.709, 0.926, 17.172], [5.419, 9.124, 23.112], [8.923, 3.874, 23.114], [7.043, -0.01, 20.461], [-0.161, 1.556, 19.497], [8.988, 4.344, 20.968], [1.704, 2.552, 19.472], [5.348, 9.499, 21.056], [1.918, 2.433, 24.643], [7.07, 9.489, 18.681], [3.67, 2.759, 22.826], [0.33, 4.122, 18.864], [1.824, 3.974, 21.011], [3.671, 4.939, 20.451], [1.499, 2.352, 17.315], [8.918, -0.007, 24.58], [3.67, 8.008, 22.827], [0.169, 0.027, 22.628], [1.972, 1.173, 20.942], [8.9, 9.645, 20.895], [7.168, 5.286, 22.632], [5.102, 0.586, 19.07], [7.214, 4.983, 20.356], [8.92, 2.435, 24.64], [5.418, 5.245, 24.584], [0.63, 9.535, 18.604], [7.17, 1.29, 24.209], [0.254, 5.372, 20.442], [7.169, 8.008, 22.826], [1.918, -0.009, 24.579], [3.669, 1.286, 24.211], [8.733, 2.452, 18.432], [1.88, 9.109, 20.884], [4.262, 0.429, 16.337], [7.576, 4.95, 14.426], [5.485, 4.185, 21.013], [7.845, 7.721, 18.145], [2.157, 6.36, 20.396], [8.052, 0.075, 16.275], [9.404, 3.418, 12.832], [7.228, 1.549, 17.209], [3.394, 4.465, 16.467], [3.544, 3.339, 19.21], [0.236, 6.123, 12.548], [6.254, 9.089, 12.453], [8.788, 0.801, 14.633], [8.826, 8.953, 16.931], [1.62, -0.416, 15.769], [4.733, 2.566, 17.4], [6.117, 7.501, 17.466], [1.06, 0.473, 17.335], [10.057, 1.821, 13.68], [6.454, 9.765, 15.901], [7.756, 4.8, 16.314], [9.19, 5.266, 13.371], [2.233, 6.595, 17.502], [2.534, 0.716, 18.628], [3.82, 8.799, 13.306], [1.041, 4.54, 16.556], [9.036, 3.476, 16.572]]}, "notes_on_the_results": {"known_limit": "Where our DFT code holds a lanthanide's 4f shell in the core, it uses pslibrary's PAW files with an added f projector. That projector was set by agreement with VASP, so a repeat in VASP isn't wholly independent. "}, "run_times": ["melt and quench of 2 cells with the learned potential PET-MAD, 64 runs (170 atoms): 3,091 to 5,997 s each on 4 vCPUs (AMD EPYC, Intel Xeon).", "r²SCAN relaxation in our DFT code, 128 runs (170 atoms): 136 to 836 s each on 16 vCPUs (AMD EPYC, Intel Xeon).", "HSE06 single point in our DFT code, 4 runs (170 atoms): 491 to 578 s each on 16 vCPUs (AMD EPYC)."]}